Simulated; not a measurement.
{"formula": "Si2(CN2)N2", "space_group": "Aea2", "property": "point defect", "of": {"defect": "Zr on C's site"}, "method": {"name": "DD-RSH-CAM supercell at one k-point, with the atoms relaxed from where r²SCAN left them after a search in PBEsol, and corrected for its size, with r²SCAN's changes of energy in a larger supercell of 168 atoms", "program": "VASP 6.6.1, with our DFT code for the band gap and the permittivities, and pydefect 0.10.1 for the correction", "known_error": "Only four levels of V to Ni in semiconductors were checked, which were 0.5 eV from measured ones on average and up to 1.2; those tests had no larger supercell, no relaxation in the hybrid and no 4d or 5d guest. This method failed a later check on impurities of many sorts, though it would have passed without the cases in Ge. It missed 6 of 24 measured levels, and we allowed at most a fifth. With each missed one put at a band edge, it was off by 19% of the gap on average, and a guess of mid-gap by 28%. That leaves out 82 more, which it hadn't settled or hadn't been run for. Of the 17 in hosts other than Ge it missed 3, and was off by 14%, against that guess's 25%."}, "notes": ["Charges from +4 to −4 were calculated, in a supercell of 84 atoms whose images lie 10.9 Å apart. There, at one mean-value k-point, away from Γ, VASP relaxed 38 defect structures with PBEsol, and then, with r²SCAN, the best at each charge that the defect held. A relaxation stops, often at its first step in the second functional, once it is predicted to gain under 4 meV more in the first or 8 meV in the second, and that gain is counted. One that runs out of steps may have up to 50 meV left. The size correction (after Kumagai and Oba) uses a static permittivity of 4.9 to 8.8 by axis.", "VASP then relaxed the perfect cell and eight of the defect's structures in DD-RSH-CAM, on the same lattice. The perfect cell's atoms moved by up to 0.06 Å, which gained 0.23 eV, and the defect's structures were given the same moves beforehand. The valence-band top is the perfect cell's highest level, moved by r²SCAN's step from its k-point to the true top. The gap of 7.46 eV is DD-RSH-CAM's by our DFT code on r²SCAN's structure, plus the 0.02 eV by which relaxing widened it at the cell's k-point. DD-RSH-CAM's share of exact exchange falls from 100% at short range to 30% at long range, which is the inverse of the crystal's electronic permittivity, and is half way between at 0.4 Å.", "Each charge's spin was chosen at a k-point that splits degenerate levels, and in PBEsol unless another came close there, so a higher one may be the true one. An electron that might trap itself beside it wasn't sought. This Zr has no valence electron left to give once the defect's charge is 0, so at +2 the further holes are on the host's atoms. Only the nearest neighbours are listed, so longer bonds may be left out.", "The remaining notes are on the crystal's structure and ground state.", "The gap in r²SCAN is typically 20 to 30% too narrow, by our tests."], "caution": "Some of these results are doubtful; see the notes after them.", "values": {"host_band_gap_eV": 7.46, "stable_charges": null, "transition_levels": [{"charges": "+2/+1", "above_valence_band_eV": 1.22, "below_conduction_band_eV": 6.25}, {"charges": "+1/0", "above_valence_band_eV": 2.9, "below_conduction_band_eV": 4.57}, {"charges": "0/-1", "above_valence_band_eV": null, "below_conduction_band_eV": null}, {"charges": "-1/-2", "above_valence_band_eV": null, "below_conduction_band_eV": null}, {"charges": "-2/-3", "above_valence_band_eV": null, "below_conduction_band_eV": null}, {"charges": "-3/-4", "above_valence_band_eV": null, "below_conduction_band_eV": null}], "capture_of_a_carrier": {"charge_before": 1, "captures": "electron", "zero_phonon_line_eV": 4.57, "relaxation_energy_eV": 1.28, "mean_phonon_energy_meV": null, "huang_rhys_factor": null, "classical_barrier_to_nonradiative_capture_eV": null, "emission_peak_if_radiative_eV": 3.29, "emission_width_at_300_K_eV": 0.76}}, "structure": {"cell": {"a": 5.469, "b": 13.925, "c": 4.85}, "sites": [["Si", "8b", 0.0971, 0.2023, 0], ["C", "4a", 0, 0, 0.0489], ["N", "8b", 0.0286, 0.0856, 0.0551], ["N", "8b", 0.1257, 0.2281, 0.6543]], "relaxed_in": "r²SCAN", "starting_structure": "a calculated one from the Materials Project"}, "ground_state": {"method": "r²SCAN", "program": "our DFT code", "energy_above_hull_meV_per_atom": 85, "magnetic_order": "none"}, "notes_on_the_results": {"notes": ["The study in r²SCAN has these doubts. At a charge of −1, but for the move of the conduction-band bottom to HSE06's, electrons are bound hardly more deeply than in the perfect crystal, if at all, and may lie on the host. So that charge isn't counted. Whether a charge more negative than 0 is stable isn't known, since that turns on an energy that this method can't give. The hybrid started only from its structures, so a level beside a charge of −1 isn't settled here either.", "A charge of +3 isn't counted, since its last carriers may belong to the host, and stay near the defect only in so small a cell. But it may be a real state of the defect.", "With r²SCAN, VASP also relaxed the states that are stable or nearly so in a larger supercell, of 168 atoms whose images lie 13.9 Å apart, and corrected them likewise. That changed their energies by +0.06 eV at +2, −0.13 eV at +1, −0.08 eV at 0, −0.12 eV at −1, +0.04 eV at −2, −0.21 eV at −3 and −0.20 eV at −4. DD-RSH-CAM wasn't run in that cell, and its energies at those charges are given the same changes. A still larger cell might move a level by up to as much again, either way.", "As the Fermi level rises through the gap, the defect's charge seems to go from +3 to +2, then +1, then 0, then −1, then −2, then −3, then −4. (+3/+2) isn't settled, and came out 0.21 eV above the valence-band top and 7.25 eV below the conduction-band bottom. (+2/+1) lies 1.22 eV above the valence-band top and 6.25 eV below the conduction-band bottom. (+1/0) lies 2.90 eV above the valence-band top and 4.57 eV below the conduction-band bottom. (0/−1) isn't settled, and came out 5.29 eV above the valence-band top and 2.17 eV below the conduction-band bottom. (−1/−2) isn't settled, and came out 5.48 eV above the valence-band top and 1.98 eV below the conduction-band bottom. (−2/−3) isn't settled, and came out 6.15 eV above the valence-band top and 1.32 eV below the conduction-band bottom. (−3/−4) isn't settled, and came out 6.37 eV above the valence-band top and 1.09 eV below the conduction-band bottom.", "Counting from the valence-band top, the study from r²SCAN's energies, in HSE06's gap of 5.8 eV, has (+2/+1) at 0.43 eV; (+1/0) at 1.90 eV; (0/−1) at 4.21 eV; (−1/−2) at 4.54 eV; (−2/−3) at 5.15 eV; (−3/−4) at 5.41 eV. That puts (+2/+1) 5.35 eV, (+1/0) 3.88 eV, (0/−1) 1.56 eV, (−1/−2) 1.23 eV, (−2/−3) 0.62 eV and (−3/−4) 0.36 eV below HSE06's conduction-band bottom. Not all of that study's levels are settled.", "At a charge of 0, it has 2 N at 1.86 Å, where C had 2 N at 1.19 Å, and lies 1.2 Å off the site. At a charge of −1, with one unpaired electron and 63% of the atoms' spin on one C and one N, it has 2 N at 1.89 Å, where C had 2 N at 1.19 Å, and lies 1.2 Å off the site. At a charge of +1, with one unpaired electron and 69% of the atoms' spin on one N, it has 2 N at 1.81 to 2.03 Å, where C had 2 N at 1.19 Å, and lies 1.6 Å off the site. At a charge of −2, it has 2 N at 1.88 Å, where C had 2 N at 1.19 Å, and lies 1.5 Å off the site. At a charge of +2, it has 2 N at 1.80 to 2.19 Å, where C had 2 N at 1.19 Å, and lies 1.9 Å off the site, and one N atom has moved 1.3 Å away from the defect's site, and two N have formed a bond of 1.57 Å.", "The defect's own relaxation in DD-RSH-CAM gained 0.47 eV at +3, 0.24 eV at +2, 0.20 eV at +1, 0.16 eV at 0, 0.17 eV at −1, 0.20 eV at −2, 0.42 eV at −3 and 0.14 eV at −4.", "At a charge of +1 the defect can capture an electron from the conduction-band bottom, which frees 4.57 eV. The atoms then rearrange, by 19.8 amu^½ Å in mass-weighted distance, and give 1.28 eV to phonons, so the emission peaks at 3.29 eV. Of that relaxation, 0.27 eV is the correction for the cell's size, mostly for the ions' polarisation beyond it. The motion and its forces are only those within the cell. An atom moves by 1.5 Å or more, so that distance is too long if a like site lies nearer. By the forces that set off that motion, the phonons' mean energy is 73 meV, and so the Huang–Rhys factor is 18. That makes the band 0.72 eV wide at half its height in the cold, and 0.76 eV at 300 K. The two states' parabolas cross 2.1 eV up, which is the classical barrier to capture without light. Any error in DD-RSH-CAM's gap passes into these energies. One pair of parabolas doesn't describe so long a move, so the phonons' energy, the Huang–Rhys factor and the barrier can't be trusted. This isn't the light of a transition within Zr's own d or f shells, which wasn't calculated. This hybrid's light wasn't checked against measurement.", "Where Zr has a partly filled d or f shell, its levels are less sure, since its starting structures and spins come from semilocal functionals, and a hybrid too can misplace such a shell. That near the valence-band top, and at so high a charge, (+3/+2) may not lie in the gap at all, given the error of the correction for the cell's size.", "In the study in r²SCAN, the last hole at a charge of +2 is bound hardly more deeply, if at all, than one that traps itself in the perfect crystal, which gains 0.30 eV with its self-interaction avoided. So it may belong or pass to the host, and that charge may not be stable.", "This defect has no settled list of stable charges in HSE06 or DD-RSH-CAM, so the functionals aren't compared on those, or on whether it has donor or acceptor levels. Of the levels that can be compared, (+2/+1) differs most: r²SCAN, HSE06 and DD-RSH-CAM put it 7%, 9% and 16% of the way up their gaps, and differ by 9% of the gap. Levels that aren't settled in HSE06 or DD-RSH-CAM are left out of this comparison, and the functionals may differ more on those. These results aren't independent: each hybrid starts from r²SCAN's structures and spins and tries no other charge, and r²SCAN takes HSE06's band edges.", "Across a series of dopants on C's site in this crystal, r²SCAN, HSE06 and DD-RSH-CAM only partly agree on the trend of the levels that all three give as values. Among 9 dopants, 21 pairs of those levels have the same charges and lie at least 5% of the gap apart in some functional, and all three put 16 of these pairs in the same order. That leaves out any level that one of them doesn't settle, on which they may agree less. On whether a dopant can turn positive, negative, both or neither anywhere in the gap, they agree for 4 of the 6 whose stable charges all three give."]}, "run_times": {"this_property": ["Our DFT code, r²SCAN DFPT permittivity and Born charges with their ground state (14 atoms, 75 k-points, further k-points of its own for the field's response): 8 s on 16 vCPUs (AMD EPYC).", "Our DFT code, RPA@r²SCAN dielectric matrix at one q-point with its ground state (14 atoms, 6 k-points, 770 empty bands, 150 eV screening cutoff): 28 s on 16 vCPUs (AMD EPYC).", "Our DFT code, DD-RSH-CAM single point (14 atoms, 36 k-points): 24 s on 16 vCPUs (AMD EPYC).", "Our DFT code, DD-RSH-CAM's screened stand-in single point with band energies (14 atoms, 36 k-points, bands at 5 k-points): 42 s on 16 vCPUs (AMD EPYC).", "Our DFT code, r²SCAN single point (14 atoms, 75 k-points): 8 s on 4 vCPUs (AMD EPYC).", "Our DFT code, HSE06 single point with band energies (14 atoms, 36 k-points, bands at 5 k-points): 26 s on 16 vCPUs (AMD EPYC).", "Our DFT code, r²SCAN single point with band energies (14 atoms, 144 k-points, bands at 4 k-points): 12 s on 4 vCPUs (AMD EPYC).", "Our DFT code, r²SCAN DFPT Γ-point phonons, permittivity and Born charges with their ground state (14 atoms, 75 k-points, further k-points of its own for the field's response): 12 s on 16 vCPUs (AMD EPYC).", "pydefect, finite-size charge corrections, 56 runs: 2 to 4 s each on 4 vCPUs, summing to 2.2 min.", "Its runs, timed or not, include those on the perfect crystal, and the semilocal search for the defect's structures."]}}